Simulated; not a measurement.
{"formula": "BiIrS", "space_group": "P2_1/c", "property": "Bader charges", "method": {"name": "r²SCAN, with Bader's analysis of the density", "program": "our DFT code", "known_error": "In our tests on over 100 crystals, our DFT code's and VASP's mean charges of an element differed by 0.01 e in the median, and by about 0.3 e at most, in perchlorates, where our DFT code's match a calculation with all the electrons."}, "notes": ["A Bader charge is not an oxidation state: in a salt it's usually smaller, and in an alloy it also counts how the atoms share the space.", "Our own script averages the atoms' charges, and gives any maximum of the density on a bond between two like atoms of a non-metal or metalloid to those atoms.", "The values leave out spin–orbit coupling.", "The remaining notes are on the crystal's structure and ground state.", "Without spin–orbit coupling, the gap in r²SCAN of a compound of Pb, Bi or Po can be far wider than the real one, as it is in PbTe and Bi₂Te₃."], "values": {"mean_charges_e": {"Bi": 0.67, "Ir": -0.12, "S": -0.54}, "mean_basin_volumes_Å3": {"Bi": 23.1, "Ir": 19.5, "S": 18.9}}, "structure": {"cell": {"a": 6.408, "b": 6.178, "c": 6.413, "beta": 104.47}, "sites": [["Bi", "4e", 0.1495, 0.1287, 0.3547], ["Ir", "4e", 0.2779, 0.5219, 0.2612], ["S", "4e", 0.3626, 0.6242, 0.6418]], "relaxed_in": "r²SCAN", "starting_structure": "a calculated one from the Alexandria database"}, "ground_state": {"method": "r²SCAN", "program": "our DFT code", "energy_above_hull_meV_per_atom": 31, "magnetic_order": "none"}, "notes_on_the_results": {"notes": ["The remaining notes are on the crystal's structure and ground state.", "The crystal lies 31 meV per atom above another structure of this formula, one from the Materials Project in space group P2_13."]}, "run_times": {"this_property": ["Our DFT code, r²SCAN single point with Bader charges (12 atoms, 150 k-points): 38 s on 4 vCPUs (Intel Xeon)."]}}